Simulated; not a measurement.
{"formula": "ZnGaCrO4", "space_group": "Imma", "property": "relaxed structure and formation energy", "method": {"name": "r²SCAN+U (U = 1 eV on Cr)", "program": "dft", "known_error": "On oxides and halides with a U in our tests, it missed measured formation enthalpies by 0.03 eV per atom and volumes by 1% on average. Its competing phases and elements may have used any of our builds. Put on one zero, their energies agreed within 0.13 meV per atom in nine of ten, but about one magnetic run in fifty ended in another state."}, "notes": ["A learned potential took the relaxation's first steps, and DFT finished it. No distortion of lower symmetry was looked for, except any that an order of spins or orbitals brings, so the crystal may be unstable against one.", "The hull is built from a list of measured and predicted phases of these elements, in the same method. Most of those were relaxed by a learned potential and then loosely by DFT, which in a few left the potential's cell as it was.", "The energies of the metals with a U, and of O₂, F₂ and Cl₂, each have a shift that is fitted to measured formation enthalpies.", "A label such as O1 counts that element's sites, in the structure's order.", "The formation energy is relative to hcp Zn, α-Ga, Cr's fitted energy and O₂'s fitted energy.", "Our list of phases has no other structure of this formula, so none was compared.", "Its gap is called direct or indirect in the zone of the magnetic cell, which is twice as large as the crystal's primitive cell and folds its bands.", "In our tests on oxides, the gap in r²SCAN with a U missed measured ones by 0.5 eV on average, and was about as often too wide as too narrow.", "r²SCAN+U can choose the wrong magnetic order, or give one to a crystal that really has none."], "structure": {"cell": {"a": 5.895, "b": 5.868, "c": 8.363}, "sites": [["Zn", "4e", 0, 0.25, 0.6248], ["Ga", "4c", 0.25, 0.25, 0.25], ["Cr", "4a", 0, 0, 0], ["O", "8h", 0, 0.023, 0.2383], ["O", "8i", 0.2288, 0.25, 0.0129]], "relaxed_in": "r²SCAN+U (U = 1 eV on Cr)", "before_relaxation": {"source": "a calculated one from the Alexandria database", "space_group": "Imma", "cell": {"a": 5.977, "b": 6.003, "c": 8.477}, "sites": [["Zn", "4e", 0, 0.25, 0.6252], ["Ga", "4c", 0.25, 0.25, 0.25], ["Cr", "4a", 0, 0, 0], ["O", "8h", 0, 0.0239, 0.2391], ["O", "8i", 0.2275, 0.25, 0.0125]]}}, "values": {"formation_energy_eV_per_atom": -2.175, "energy_above_hull_meV_per_atom": 4, "band_gap_eV": 3.05, "gap_is_direct": false, "least_direct_gap_eV": 3.16, "density_g_per_cm3": 5.76, "volume_Å3_per_atom": 10.33, "magnetic_order": "antiferromagnetic", "kind_of_order_is_decided_in_this_method": true, "net_moment_μB_per_formula_unit": 0.0, "dimensions_of_bonding": 3, "is_polar": false, "nearest_neighbours_Å": {"Zn–O": 1.97, "Ga–O": 1.99, "Cr–O": 2.0}, "neighbours": {"Zn": "4 O at 1.97 Å [ZnO₄ tetrahedron]", "Ga": "6 O at 1.99 Å [GaO₆ octahedron, angles 84 to 96°]", "Cr": "6 O at 2.00 Å [CrO₆ octahedron, angles 84 to 96°]", "O1": "1 Zn at 1.97 Å, 2 Ga at 1.99 Å and 1 Cr at 2.00 Å", "O2": "1 Zn at 1.97 Å, 1 Ga at 1.99 Å and 2 Cr at 2.00 Å"}, "shortest_distances_of_other_pairs_Å": {"Cr–Cr": 2.93, "Ga–Ga": 2.95, "Ga–Cr": 2.95, "Zn–Ga": 3.45, "Zn–Cr": 3.45, "Zn–Zn": 3.6}, "lowest_mixture_of_other_formulas": [{"formula": "ZnCr2O4", "space_group": "Fd-3m", "share_of_atoms": 0.5, "formation_energy_eV_per_atom": -2.261, "structure_is_from": "the Materials Project"}, {"formula": "ZnGa2O4", "space_group": "Fd-3m", "share_of_atoms": 0.5, "formation_energy_eV_per_atom": -2.097, "structure_is_from": "the Materials Project"}], "energy_above_that_mixture_meV_per_atom": 4}, "notes_on_the_results": {"notes": ["Through its 4 O, Zn shares corners with 6 Ga and 6 Cr. Through its 6 O, Ga shares edges with 2 Ga and 4 Cr, and corners with 6 Zn. Through its 6 O, Cr shares edges with 4 Ga and 2 Cr, and corners with 6 Zn.", "Occupations of the d shells' natural orbitals, out of 1 for each spin, with U = 1 eV on Cr: Cr, majority 0.99 × 2, 0.98, 0.31, 0.30 and minority 0.24 × 2, 0.09, 0.08, 0.07."]}, "run_times": {"relaxation_and_ground_state": ["The learned potential PET-OMat, first guess at the structure, which DFT may not use (14 atoms): 14 s on 4 vCPUs (AMD EPYC).", "r²SCAN+U single point, 11 runs: from 10 s (14 atoms, 48 k-points, light settings) to 27 s (28 atoms, 24 k-points, spin-polarised, light settings) on 4 vCPUs (AMD EPYC), summing to 3.0 min.", "r²SCAN+U single point, 4 runs (spin-polarised): from 8 s (28 atoms, 32 k-points, light settings) to 24 s (28 atoms, 192 k-points) on 16 vCPUs (AMD EPYC), summing to 62 s.", "r²SCAN+U relaxation, 2 runs (spin-polarised): 10 s (14 atoms, 4×4×4 k-mesh, 5 steps) and 11 s (28 atoms, 32 k-points, 6 steps) on 16 vCPUs (AMD EPYC).", "r²SCAN+U single point with band energies, 2 runs (28 atoms, 192 k-points, spin-polarised): 25 s (bands at 31 k-points) and 37 s (bands at 80 k-points) on 16 vCPUs (AMD EPYC).", "Together these used 52 vCPU-minutes."]}}